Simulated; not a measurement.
{"formula": "HfZrFe4", "space_group": "F-43m", "property": "band gap", "method": {"name": "HSE06, without phonons or spin–orbit coupling", "program": "dft", "known_error": "In our tests HSE06 closed several narrow gaps, of up to 0.3 eV, and an optical one of 0.75 eV. A zero can also be false where the real crystal has a lower symmetry."}, "notes": ["The remaining notes are on the crystal's structure and ground state.", "r²SCAN puts the magnetic metals Cr, Fe and Co too low in energy beside many of their compounds, so one that has been made can seem unstable, most of all where that element is among its competing phases.", "r²SCAN can give a metal moments that are too large, or that the real one lacks, and can choose the wrong order."], "values": {"band_gap_eV": 0.0}, "structure": {"cell": {"a": 7.065}, "sites": [["Hf", "4a", 0, 0, 0], ["Zr", "4c", 0.25, 0.25, 0.25], ["Fe", "16e", 0.6252, 0.6252, 0.6252]], "relaxed_in": "r²SCAN", "starting_structure": "a calculated one from the Materials Project"}, "ground_state": {"method": "r²SCAN", "program": "dft", "energy_above_hull_meV_per_atom": 3, "band_gap_eV": 0.0, "band_gap_with_spin_orbit_eV": 0.0, "magnetic_order": "ferrimagnetic"}, "notes_on_the_results": {"notes": ["Neither spin has a gap at the Fermi level in HSE06."]}, "run_times": {"this_property": ["HSE06 single point with band energies (6 atoms, 6×6×6 k-mesh, bands at 8 k-points, spin-polarised): 50 s on 16 vCPUs (AMD EPYC).", "HSE06 single point (6 atoms, 6×6×6 k-mesh, spin-polarised): 33 s on 16 vCPUs (AMD EPYC).", "Together these used 22 vCPU-minutes."]}}